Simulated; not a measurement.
{"formula": "Ba4GeSi", "space_group": "R-3m", "property": "electric field gradients and quadrupole couplings", "method": {"name": "r²SCAN", "program": "dft", "known_error": "In our tests on 74 crystals, 83 quadrupole couplings of various elements lay typically 10% from the measured ones, and within 25% four times in five, though small ones can be far off."}, "notes": ["The gradients are for atoms at rest. Vzz is the tensor's principal value of largest size. A coupling is the size of eQVzz/h, for the isotope's tabulated quadrupole moment Q (Stone, IAEA, INDC(NDS)-0833, 2021). A site's number counts its element's sites in the structure's order."], "caution": "The crystal's structure or ground state is in some doubt; see the notes after the results.", "values": {"sites": {"Ba1": {"Vzz_1e21_V_per_m2": 0.33, "asymmetry": 0.0, "Vzz_axis": "along c (towards a neighbouring Ge)", "isotope": "137Ba", "quadrupole_coupling_size_MHz": 1.88, "highest_NQR_line_MHz": 0.938}, "Ba2": {"Vzz_1e21_V_per_m2": -0.31, "asymmetry": 0.0, "Vzz_axis": "along c (towards a neighbouring Si)", "isotope": "137Ba", "quadrupole_coupling_size_MHz": 1.77, "highest_NQR_line_MHz": 0.884}, "Ge": {"Vzz_1e21_V_per_m2": 0.111, "asymmetry": 0.0, "isotope": "73Ge", "quadrupole_coupling_size_MHz": 0.525, "highest_NQR_line_MHz": 0.088}, "Si": {"Vzz_1e21_V_per_m2": -0.038, "asymmetry": 0.0}}}, "structure": {"cell": {"a": 5.66, "c": 27.731}, "sites": [["Ba", "6c", 0, 0, 0.1253], ["Ba", "6c", 0, 0, 0.3753], ["Ge", "3a", 0, 0, 0], ["Si", "3b", 0, 0, 0.5]], "relaxed_in": "r²SCAN", "starting_structure": "a guess, made by putting other elements into another crystal's structure, and relaxing or resizing it with learned potentials"}, "ground_state": {"method": "r²SCAN", "program": "dft", "energy_above_hull_meV_per_atom": 34, "magnetic_order": "none"}, "notes_on_the_results": {"notes": ["The remaining notes are on the crystal's structure and ground state.", "In r²SCAN, a gap as narrow as this crystal's is often half the real one, or less."]}, "run_times": {"this_property": ["r²SCAN single point with electric field gradients (6 atoms, 196 k-points): 9 s on 4 vCPUs (AMD EPYC)."]}}